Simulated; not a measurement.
{"formula": "Ba3Ir4Zn4", "space_group": "I-43m", "property": "Mössbauer parameters", "of": {"nucleus": "193Ir"}, "method": {"name": "r²SCAN", "program": "dft", "known_error": "These runs use's own PAW data, which differ from the ground state's."}, "notes": ["Spin–orbit coupling is left out, which can move the gradients at and beside Ir. In our tests it moved some heavy elements' by next to nothing, and Bi's in Bi₂Se₃ by over half."], "caution": "The crystal's structure or ground state is in some doubt; see the notes after the results.", "structure": {"cell": {"a": 7.902}, "sites": [["Ba", "6b", 0, 0.5, 0.5], ["Ir", "8c", 0.1206, 0.1206, 0.1206], ["Zn", "8c", 0.3041, 0.3041, 0.3041]], "relaxed_in": "r²SCAN", "starting_structure": "a calculated one from the Alexandria database"}, "values": {"sites": {"Ir": {"isomer_shift_mm_per_s": 0.43, "quadrupole_splitting_mm_per_s": -4.15, "Vzz_1e21_V_per_m2": -26.9, "asymmetry": 0, "Vzz_axis": "along ⟨111⟩ (towards a neighbouring Zn)"}}}, "ground_state": {"method": "r²SCAN", "program": "dft", "energy_above_hull_meV_per_atom": 36, "magnetic_order": "none"}, "notes_on_the_results": {"notes": ["The parameters are for atoms at rest. Velocities are for the γ ray of 73 keV. The splitting has the sign of eQVzz, for the ground level's tabulated quadrupole moment Q of +751 mb (Stone, IAEA, INDC(NDS)-0833, 2021).", "By Löwdin's projections in the DFT code, Ir's d orbitals hold 8.33 electrons, and dxy + dx²−y² − (dxz + dyz)/2 − dz² is +0.19, with z along the axis of Vzz. These counts move charge from anions to cations, so they compare only between sites with like neighbours, and to about 0.03 electron. A positive imbalance makes Vzz more positive, but uneven p orbitals, which aren't counted, often outweigh it.", "The isomer shift is against Ir metal, from the density at the nucleus by a straight line that is fitted to the measured shifts of 7 sites. So few sites make the known error itself unsure, and five of them are complex ions, which we calculated in salts of our own choice.", "The remaining notes are on the crystal's structure and ground state.", "The ground state's bands, in r²SCAN, touch or overlap only slightly, and that functional can close a real gap.", "Spin–orbit coupling takes the ground state's density of states at the Fermi level from 0.05 to 0.07 per eV per atom."]}, "run_times": {"this_property": ["r²SCAN single point with electric field gradients (11 atoms, 10×10×10 k-mesh): 45 s on 4 vCPUs (Intel Xeon).", "r²SCAN single point with electric field gradients on a coarser k-mesh as a check (11 atoms, 8×8×8 k-mesh): 21 s on 4 vCPUs (Intel Xeon).", "r²SCAN single point (11 atoms, 8×8×8 k-mesh): 33 s on 4 vCPUs (AMD EPYC).", "Together these used 6.6 vCPU-minutes."]}}